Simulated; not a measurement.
{"formula": "C8H8Br2O", "space_group": "P2_1", "property": "Bader charges", "method": {"name": "r²SCAN+rVV10, with Bader's analysis of the density", "program": "our DFT code", "known_error": "In our tests on over 100 crystals, our DFT code's and VASP's mean charges of an element differed by 0.01 e in the median, and by about 0.3 e at most, in perchlorates, where our DFT code's match a calculation with all the electrons."}, "notes": ["Sites are numbered by element in the order of the structure's list, and are given only where an element's atoms differ by 0.05 e or more.", "A Bader charge is not an oxidation state: in a salt it's usually smaller, and in an alloy it also counts how the atoms share the space.", "Our own script averages the atoms' charges, and gives any maximum of the density on a bond between two like atoms of a non-metal or metalloid to those atoms.", "The remaining notes are on the crystal's structure and ground state.", "In a crystal of molecules, the gap in r²SCAN+rVV10 was typically 35 to 45% narrower than by G₀W₀ in our tests."], "values": {"mean_charges_e": {"C": 0.05, "H": 0.12, "O": -1.21, "Br": -0.08}, "charges_of_unlike_sites_e": {"C1": 0.02, "C2": -0.02, "C3": 0.04, "C4": 0.55, "C5": -0.03, "C6": -0.11, "C7": -0.09, "C8": 0.07, "H1": 0.04, "H2": 0.63, "H3": 0.03, "H4": 0.04, "H5": 0.04, "H6": 0.04, "H7": 0.03, "H8": 0.08}, "mean_basin_volumes_Å3": {"C": 9.6, "H": 6.1, "O": 15.3, "Br": 34.3}}, "structure": {"cell": {"a": 7.228, "b": 4.417, "c": 13.298, "beta": 93.86}, "sites": [["C", "2a", 0.0293, 0, 0.2178], ["C", "2a", 0.0526, 0.3126, 0.3753], ["C", "2a", 0.0537, 0.6038, 0.6959], ["C", "2a", 0.0669, 0.3021, 0.8494], ["C", "2a", 0.2207, 0.1015, 0.196], ["C", "2a", 0.2315, 0.5, 0.6797], ["C", "2a", 0.2423, 0.1995, 0.8283], ["C", "2a", 0.3256, 0.2953, 0.7434], ["H", "2a", 0.0341, 0.9055, 0.5685], ["H", "2a", 0.0471, 0.0511, 0.9688], ["H", "2a", 0.1121, 0.501, 0.3353], ["H", "2a", 0.1684, 0.193, 0.415], ["H", "2a", 0.2176, 0.3224, 0.1584], ["H", "2a", 0.2851, 0.9429, 0.1463], ["H", "2a", 0.3095, 0.1252, 0.2652], ["H", "2a", 0.4622, 0.2152, 0.7282], ["O", "2a", 0.0165, 0.7204, 0.066], ["Br", "2a", 0.3643, 0.6473, 0.5703], ["Br", "2a", 0.3744, 0.9374, 0.9203]], "relaxed_in": "r²SCAN+rVV10", "starting_structure": "a measured one from the Crystallography Open Database"}, "ground_state": {"method": "r²SCAN+rVV10", "program": "our DFT code", "energy_above_hull_meV_per_atom": 166, "magnetic_order": "none"}, "notes_on_the_results": {"notes": ["The remaining notes are on the crystal's structure and ground state.", "Its volume ends 7% smaller than in the measured structure from which it began. The calculation leaves out thermal and zero-point expansion."]}, "run_times": {"this_property": ["Our DFT code, r²SCAN+rVV10 single point with Bader charges (38 atoms, 100 k-points): 27 s on 16 vCPUs (Intel Xeon)."]}}